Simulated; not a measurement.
{"material": "amorphous SiO₂/largely crystalline HfO₂ with an oxide layer of 50% Mg and 50% Zr", "family": "dipole layers between amorphous silica and largely crystalline hafnia", "design": {"dopant": "Zr", "codopant": "Mg", "share": 50}, "added_cations_1e14_per_cm2": {"Mg": 3.63, "Zr": 3.63}, "method": "Learned potentials made this structure. NEP89 quenched the two films, and PET-MAD relaxed them, and then, with every mass set to 25 u, melted the middle of the stack at 5000 K, held it at 3200 K for 4.5 ps, cooled it to 1400 K in 9 ps and then to 100 K, and relaxed it. r²SCAN at 500 eV (PAW, Γ point, dipole correction) then relaxed it for up to 12 steps, towards 0.12 eV/Å. Atoms tagged 0 stayed where the potentials put them, and those tagged 2 moved as one body. The undoped stacks' and crystalline oxides' values were calculated beforehand in the DFT code, with the same PAW files. A threshold shift is the vacuum step of a blank, which is the same stack with a layer of HfO₂, less this stack's.", "check_against_measurements": "This method missed its check: for six elements, differences between mean shifts were 0.32 V off, where 0.25 was allowed and predicting no change gives 0.44. That supports a large change's direction, and not its size. The other quantities are unchecked. No measured shift was compared for Zr.", "limits": "There is no silicon channel, gate metal or fixed charge, and the layer was put at the interface by hand. The potentials have no explicit long-range electrostatics. PET-MAD's energies favour large dipoles more than r²SCAN's do, so it probably exaggerates differences between layers. The slab's free faces can set its gap. The melt's height is fixed by an assumed volume for each oxide, which the added thickness mostly repeats.", "note": "This is one small glass. Its step scatters from glass to glass by 0.6 to 1.2 V, depending on the layer, so only the mean of many is a prediction. A state's shares are as the DFT code divides it among the atoms, and another division would give other shares.", "zero_of_the_shifts": "The blank only adds HfO₂ to HfO₂, which should shift nothing, yet its vacuum step lies 0.26 ± 0.05 V from that of the stack with no layer, for an unknown cause. So the zero of these shifts is unsure by about that much, and those from the blank were mostly more negative than the measured ones. This layer's mean shift is negative from the blank and positive from the stack with no layer, so the calculation doesn't show which way it moves a threshold.", "threshold_shift_of_all_cells_V": {"mean": -0.186, "standard_error": 0.068, "cells": 127, "mean_from_the_stack_with_no_layer": 0.075}, "r2SCAN": {"vacuum_step_hafnia_less_silica_eV": 0.038, "slab_gap_eV": 3.938, "highest_filled_state_shares": {"O": 0.94, "Si": 0.0, "Hf": 0.06, "Zr": 0.0, "Mg": 0.0}, "lowest_empty_state_shares": {"O": 0.67, "Si": 0.24, "Hf": 0.02, "Zr": 0.03, "Mg": 0.04}, "threshold_shift_V": -0.585, "largest_force_left_eV_per_angstrom": 0.102, "dopants": {"Mg": {"effective_coordination_number": 4.18, "oxygen_bond_angstrom": 2.037, "share_of_its_oxygens_on_Si": 0.73, "share_of_its_oxygens_on_Hf": 0.27}, "Zr": {"effective_coordination_number": 4.76, "oxygen_bond_angstrom": 2.045, "share_of_its_oxygens_on_Si": 0.35, "share_of_its_oxygens_on_Hf": 0.53}}, "Si_O_Si_bridges": 41, "oxygens_on_one_Si": 14, "O_O_bonds": 0}, "structure_from_the_learned_potentials": {"cell_angstrom": [10.5, 10.5, 29.0], "elements": "O O Si Si O O O O O Si O O O Si Si Si O O Si O Si O O Si O Si O Si O O O O O O O Si Si O Si O Si Si Si O O O Si Si O Si O O O O Si O O Si O O O O O O Si O O O O O Si O Hf O O O O Hf Hf Hf O O O O O Hf O Hf O Hf O O O O Hf Hf O O Hf O O O Hf Hf Hf O O O O Hf O O Hf O O Hf Hf O O O O O O O O Hf O Hf O O O O Hf O O O Hf Hf O Hf O O Hf O O Zr O O O O O Zr Zr O Mg O O O Mg Mg O O Zr Mg", "tags": "01011100010100111110101100111011011000000010000101000001101110110101001122121222111121212111222212121112122211222112112212211112111212212221121211111111111111111111", "positions_angstrom": [[4.548, 9.423, 6.442], [9.932, 3.59, 9.464], [1.286, 8.733, 9.051], [0.541, 2.368, 9.997], [6.507, 3.708, 19.859], [4.85, 3.247, 10.415], [8.358, 1.677, 8.612], [8.595, 7.397, 7.905], [8.01, 4.345, 7.717], [3.866, 6.38, 10.4], [7.079, 8.586, 5.952], [10.221, 1.196, 10.797], [4.397, 6.359, 8.829], [4.321, 5.8, 7.332], [7.757, 6.285, 11.564], [3.785, 0.238, 12.437], [9.167, 9.155, 10.068], [8.464, 5.75, 12.947], [10.0, 5.166, 13.442], [0.946, 1.65, 8.594], [9.336, 7.704, 9.331], [2.76, 8.645, 8.363], [5.95, 1.117, 9.831], [5.642, 4.19, 11.444], [8.089, 6.135, 5.726], [7.242, 4.876, 6.372], [3.759, 2.745, 16.287], [4.45, 1.777, 9.899], [3.887, 1.63, 13.27], [6.336, 0.711, 5.47], [2.342, 5.957, 10.499], [5.182, 7.326, 13.745], [6.229, 2.314, 7.509], [0.289, 6.071, 14.516], [6.858, 7.613, 11.788], [0.662, 1.818, 6.983], [0.393, 9.435, 6.376], [3.767, 2.085, 8.444], [6.037, 2.273, 5.912], [2.039, 2.406, 6.407], [8.977, 3.139, 8.181], [6.831, 1.205, 8.51], [10.209, 10.088, 10.989], [0.237, 0.528, 6.077], [6.647, 10.227, 7.889], [4.456, 2.57, 5.771], [3.451, 2.866, 7.026], [9.521, 10.39, 14.062], [1.895, 8.942, 5.934], [5.347, 8.114, 12.344], [9.952, 2.892, 6.898], [6.951, 3.549, 5.4], [3.434, 4.455, 7.308], [9.718, 8.455, 5.783], [8.378, 7.651, 6.318], [4.469, 5.322, 11.562], [1.654, 3.197, 10.726], [3.227, 8.516, 6.789], [9.837, 9.838, 12.541], [0.408, 5.077, 12.136], [3.62, 0.785, 10.869], [3.613, 6.975, 6.462], [5.105, 9.73, 12.525], [6.938, 5.029, 10.914], [6.135, 9.835, 6.391], [8.931, 6.553, 10.42], [0.512, 7.299, 9.227], [5.785, 1.476, 15.196], [0.296, 9.447, 7.989], [5.799, 5.492, 6.766], [7.354, 1.196, 15.485], [1.163, 9.506, 10.463], [1.472, 0.164, 22.07], [5.307, 8.918, 21.591], [9.155, 4.769, 18.217], [0.104, 0.168, 23.543], [1.102, 7.242, 20.01], [9.309, 1.913, 23.171], [1.471, 7.164, 22.069], [9.309, 8.912, 23.173], [2.524, 9.885, 13.042], [7.432, 10.459, 16.502], [8.677, 2.217, 18.752], [9.713, 9.091, 15.033], [5.352, 7.167, 23.549], [8.686, 8.451, 16.836], [8.164, 0.163, 23.599], [5.257, 5.478, 19.411], [2.584, 1.914, 21.787], [0.247, 5.685, 19.049], [2.983, 0.082, 15.774], [6.169, 1.862, 17.94], [0.105, 7.167, 23.544], [8.164, 3.664, 23.597], [4.056, 8.912, 23.174], [6.721, 7.164, 22.075], [6.218, 5.222, 17.691], [0.057, 5.42, 21.586], [5.585, 8.697, 19.399], [7.832, 1.914, 21.787], [8.079, 2.604, 15.989], [6.17, 0.192, 19.92], [7.581, 3.704, 17.876], [1.472, 3.664, 22.07], [0.139, 9.063, 19.374], [8.163, 7.163, 23.6], [5.352, 0.166, 23.548], [7.833, 5.415, 21.786], [7.282, 8.842, 18.379], [5.028, 2.199, 19.561], [7.835, 8.913, 21.787], [5.353, 3.666, 23.549], [4.056, 5.413, 23.175], [3.9, 6.289, 16.304], [1.067, 3.67, 19.636], [4.057, 1.913, 23.176], [7.838, 0.351, 18.598], [6.51, 7.019, 20.022], [0.057, 8.918, 21.587], [5.306, 5.419, 21.592], [1.331, 3.898, 16.123], [0.104, 3.665, 23.542], [2.911, 3.665, 23.597], [7.338, 7.318, 15.927], [2.05, 7.831, 15.594], [0.011, 1.725, 19.468], [3.528, 1.429, 18.477], [6.721, 0.163, 22.076], [9.608, 10.037, 17.773], [0.836, 1.924, 17.635], [1.751, 5.856, 17.694], [2.912, 0.164, 23.598], [2.001, 5.656, 15.46], [0.057, 1.919, 21.585], [2.585, 8.914, 21.783], [4.533, 9.276, 17.683], [9.308, 5.414, 23.172], [6.72, 3.664, 22.075], [5.305, 1.919, 21.591], [2.326, 3.202, 17.783], [4.114, 7.155, 19.146], [2.911, 7.164, 23.597], [2.938, 7.78, 17.573], [2.584, 5.414, 21.785], [1.607, 9.037, 18.027], [5.709, 6.367, 15.473], [3.915, 3.895, 19.18], [8.134, 0.736, 14.11], [9.759, 7.41, 18.202], [0.25, 0.828, 14.601], [6.037, 4.476, 15.032], [4.492, 0.745, 16.81], [1.65, 9.636, 14.818], [9.549, 3.762, 14.114], [7.602, 3.81, 14.049], [1.258, 0.222, 19.997], [9.17, 0.091, 20.069], [3.044, 4.574, 13.984], [2.361, 4.538, 12.031], [10.414, 2.599, 15.614], [4.325, 7.773, 11.095], [6.052, 3.427, 12.787], [4.483, 3.135, 14.428], [0.495, 5.367, 10.246]]}, "structure_after_r2SCAN": {"cell_angstrom": [10.5, 10.5, 29.0], "elements": "O O Si Si O O O O O Si O O O Si Si Si O O Si O Si O O Si O Si O Si O O O O O O O Si Si O Si O Si Si Si O O O Si Si O Si O O O O Si O O Si O O O O O O Si O O O O O Si O Hf O O O O Hf Hf Hf O O O O O Hf O Hf O Hf O O O O Hf Hf O O Hf O O O Hf Hf Hf O O O O Hf O O Hf O O Hf Hf O O O O O O O O Hf O Hf O O O O Hf O O O Hf Hf O Hf O O Hf O O Zr O O O O O Zr Zr O Mg O O O Mg Mg O O Zr Mg", "tags": "01011100010100111110101100111011011000000010000101000001101110110101001122121222111121212111222212121112122211222112112212211112111212212221121211111111111111111111", "positions_angstrom": [[4.548, 9.423, 6.442], [9.934, 3.597, 9.449], [1.286, 8.733, 9.051], [0.537, 2.376, 9.991], [6.377, 3.947, 19.595], [4.818, 3.291, 10.368], [8.358, 1.677, 8.612], [8.595, 7.397, 7.905], [8.01, 4.345, 7.717], [3.839, 6.407, 10.382], [7.079, 8.586, 5.952], [10.191, 1.221, 10.77], [4.397, 6.359, 8.829], [4.321, 5.8, 7.332], [7.679, 6.344, 11.491], [3.709, 0.315, 12.367], [9.156, 9.2, 10.006], [8.387, 5.81, 12.869], [9.944, 5.271, 13.344], [0.946, 1.65, 8.594], [9.331, 7.736, 9.32], [2.76, 8.645, 8.363], [5.959, 1.16, 9.836], [5.64, 4.243, 11.363], [8.089, 6.135, 5.726], [7.242, 4.876, 6.372], [3.716, 2.893, 16.118], [4.447, 1.801, 9.889], [3.806, 1.768, 13.089], [6.336, 0.711, 5.47], [2.329, 5.933, 10.443], [5.062, 7.385, 13.67], [6.229, 2.314, 7.509], [0.224, 6.247, 14.352], [6.75, 7.651, 11.7], [0.662, 1.818, 6.983], [0.393, 9.435, 6.376], [3.767, 2.085, 8.444], [6.037, 2.273, 5.912], [2.039, 2.406, 6.407], [8.977, 3.139, 8.181], [6.831, 1.205, 8.51], [10.195, 10.113, 10.946], [0.237, 0.528, 6.077], [6.647, 10.227, 7.889], [4.456, 2.57, 5.771], [3.451, 2.866, 7.026], [9.427, 10.491, 13.943], [1.895, 8.942, 5.934], [5.249, 8.179, 12.287], [9.952, 2.892, 6.898], [6.951, 3.549, 5.4], [3.434, 4.455, 7.308], [9.718, 8.455, 5.783], [8.378, 7.651, 6.318], [4.498, 5.391, 11.521], [1.663, 3.186, 10.705], [3.227, 8.516, 6.789], [9.798, 9.852, 12.474], [0.34, 5.103, 12.039], [3.578, 0.782, 10.774], [3.613, 6.975, 6.462], [5.024, 9.798, 12.473], [6.923, 5.075, 10.791], [6.135, 9.835, 6.391], [8.892, 6.613, 10.398], [0.512, 7.299, 9.227], [5.668, 1.578, 14.965], [0.296, 9.447, 7.989], [5.799, 5.492, 6.766], [7.233, 1.308, 15.247], [1.15, 9.524, 10.445], [1.327, 0.408, 21.812], [5.161, 9.162, 21.332], [9.047, 4.957, 17.87], [-0.042, 0.412, 23.284], [1.05, 7.51, 19.707], [9.164, 2.158, 22.912], [1.326, 7.408, 21.81], [9.164, 9.156, 22.914], [2.425, 10.002, 12.948], [7.255, 10.594, 16.288], [8.521, 2.458, 18.52], [9.586, 9.217, 14.934], [5.207, 7.411, 23.29], [8.512, 8.624, 16.672], [8.018, 0.408, 23.34], [5.108, 5.705, 19.182], [2.438, 2.158, 21.528], [0.066, 5.925, 18.822], [2.921, 0.347, 15.534], [6.055, 2.072, 17.692], [-0.041, 7.411, 23.285], [8.018, 3.908, 23.339], [3.911, 9.157, 22.915], [6.575, 7.408, 21.816], [6.108, 5.475, 17.469], [-0.089, 5.664, 21.327], [5.423, 8.916, 19.18], [7.686, 2.158, 21.528], [7.941, 2.712, 15.76], [6.014, 0.437, 19.675], [7.446, 3.908, 17.592], [1.326, 3.908, 21.811], [0.02, 9.319, 19.109], [8.018, 7.407, 23.341], [5.207, 0.41, 23.289], [7.687, 5.659, 21.527], [7.113, 9.071, 18.181], [4.925, 2.416, 19.316], [7.689, 9.157, 21.528], [5.207, 3.91, 23.291], [3.91, 5.658, 22.917], [3.773, 6.422, 16.234], [0.935, 3.878, 19.39], [3.911, 2.157, 22.917], [7.696, 0.576, 18.373], [6.368, 7.239, 19.765], [-0.088, 9.162, 21.328], [5.16, 5.663, 21.333], [1.334, 4.062, 15.952], [-0.042, 3.909, 23.283], [2.766, 3.909, 23.339], [7.221, 7.477, 15.728], [2.036, 7.987, 15.391], [-0.151, 1.972, 19.234], [3.43, 1.589, 18.279], [6.576, 0.407, 21.817], [9.433, 10.25, 17.547], [0.696, 2.096, 17.402], [1.51, 6.136, 17.444], [2.766, 0.408, 23.339], [1.948, 5.83, 15.278], [-0.089, 2.163, 21.326], [2.44, 9.158, 21.524], [4.355, 9.433, 17.479], [9.163, 5.658, 22.913], [6.575, 3.908, 21.816], [5.16, 2.163, 21.333], [2.253, 3.316, 17.597], [3.951, 7.362, 18.989], [2.765, 7.408, 23.338], [2.71, 7.928, 17.447], [2.438, 5.658, 21.526], [1.39, 9.3, 17.623], [5.607, 6.45, 15.427], [3.784, 4.103, 18.928], [8.03, 0.818, 13.899], [9.546, 7.615, 18.083], [0.132, 0.96, 14.465], [5.992, 4.574, 14.937], [4.431, 0.865, 16.619], [1.556, 9.799, 14.744], [9.53, 3.886, 14.055], [7.58, 3.926, 13.966], [1.124, 0.462, 19.728], [9.031, 0.335, 19.835], [2.998, 4.704, 13.845], [2.29, 4.552, 11.979], [10.404, 2.719, 15.507], [4.218, 7.836, 11.042], [6.071, 3.493, 12.699], [4.426, 3.254, 14.281], [0.476, 5.393, 10.174]]}, "run_times": ["melt and quench of 2 cells with the learned potential PET-MAD, 64 runs (164 atoms): 2,145 to 4,724 s each on 4 vCPUs (AMD EPYC, Intel Xeon).", "r²SCAN relaxation, 127 runs (164 atoms): 98 to 1,416 s each on 16 vCPUs (AMD EPYC, Intel Xeon).", "HSE06 single point, 4 runs (164 atoms): 370 to 740 s each on 16 vCPUs (AMD EPYC, Intel Xeon)."]}